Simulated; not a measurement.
{"formula": "Rb2NaZnF6", "space_group": "Fm-3m", "property": "band gap", "method": {"name": "HSE06, without phonons or spin–orbit coupling", "program": "The DFT code, with its own PAW data", "known_error": "We have no test on such magnets, and in our tests on 44 magnetic insulators of 3d metals HSE06 missed the measured gap by 0.7 eV on average."}, "notes": ["The remaining notes are on the crystal's structure and ground state.", "Without a U, r²SCAN can turn an insulating oxide or halide with moments into a metal.", "r²SCAN can give a metal moments that are too large, or that the real one lacks, and can choose the wrong order."], "caution": "The crystal's structure or ground state is in some doubt; see the notes after the results.", "values": {"band_gap_eV": 0.96, "gap_type": null, "least_direct_gap_eV": null, "sizes_of_the_largest_moments_within_atomic_spheres_μB": {"Zn": 0.3, "F": 0.12}}, "structure": {"cell": {"a": 8.41}, "sites": [["Rb", "8c", 0.25, 0.25, 0.25], ["Na", "4a", 0, 0, 0], ["Zn", "4b", 0.5, 0.5, 0.5], ["F", "24e", 0.2688, 0, 0]], "relaxed_in": "r²SCAN", "starting_structure": "a calculated one from the Alexandria database"}, "ground_state": {"method": "r²SCAN", "program": "dft", "energy_above_hull_meV_per_atom": 0, "band_gap_eV": 0.0, "magnetic_order": "ferromagnetic"}, "notes_on_the_results": {"notes": ["By itself the majority spin has a gap of 9.14 eV, and the minority spin one of 0.96.", "The band edges were sought over the whole zone, but the least direct gap wasn't.", "HSE06's state is the lowest that the DFT code found in a search among other orbitals, spin states and valences, in the ground state's cell and magnetic order.", "It lies 20 meV per atom below the state that HSE06 reaches without a search, which has no gap.", "Its orbitals appear to be complex ones, which carry currents even without spin–orbit coupling, since the DFT code gave up the symmetry between k and −k for them.", "Exact exchange can favour those in a structure that is held symmetric, whereas a distortion might favour real orbitals, with another gap.", "The search can miss a lower state, and doesn't try orders of the charges or orbitals that need a larger cell.", "The gap is from a k-mesh of 125 points, and changes by under 1% on one of 343.", "The structure was relaxed as a metal's, since r²SCAN leaves it no gap.", "The remaining notes are on the crystal's structure and ground state.", "The Zn ions lie on a symmetry axis and, by a rough count from the net moment, may have their d level partly filled. Uniform strains that split it led to no clearly lower state, but no run started from a Jahn–Teller distortion that alternates from ion to ion. So r²SCAN could have missed a gap that needs such a distortion, or an order of the orbitals or charges."]}, "run_times": {"this_property": ["HSE06 single point (10 atoms, 5×5×5 k-mesh, spin-polarised): 46 s on 16 vCPUs (Intel Xeon).", "HSE06 search for a lower state of the electrons (10 atoms, 5×5×5 k-mesh, spin-polarised): 18 min on 16 vCPUs (Intel Xeon).", "HSE06 single point with a search for the band edges (10 atoms, 5×5×5 k-mesh, spin-polarised): 5.8 min on 16 vCPUs (Intel Xeon).", "HSE06 single point with a search for the band edges, on a denser k-mesh (10 atoms, 7×7×7 k-mesh, spin-polarised): 7.0 min on 16 vCPUs (Intel Xeon).", "Together these used 8.3 vCPU-hours."]}}